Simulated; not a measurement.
{"formula": "K2GeAs2", "space_group": "Ibam", "property": "point defect", "of": {"defect": "Sb on Ge's site"}, "method": {"name": "HSE06 supercell at one k-point, with the atoms held where r²SCAN+rVV10 left them after a search in PBEsol, and corrected for its size", "program": "VASP 6.6.1, with our DFT code for the band gap and the permittivities, and pydefect 0.10.1 for the correction"}, "notes": ["Charges from +1 to −1 were calculated, in a supercell of 50 atoms whose images lie 12.3 Å apart. There, at one mean-value k-point, away from Γ, VASP relaxed eleven defect structures with PBEsol, and then, with r²SCAN+rVV10, the best at each charge that the defect held. A relaxation stops, often at its first step in the second functional, once it is predicted to gain under 4 meV more in the first or 8 meV in the second, and that gain is counted. One that runs out of steps may have up to 50 meV left. The size correction (after Kumagai and Oba) uses a static permittivity of 7.2 to 16.5 by axis.", "Only the nearest neighbours are listed, so longer bonds may be left out."], "caution": "The crystal's structure or ground state is in some doubt; see the notes after the results.", "structure": {"cell": {"a": 6.957, "b": 13.291, "c": 6.528}, "sites": [["K", "8j", 0.1662, 0.3575, 0], ["Ge", "4a", 0, 0, 0.25], ["As", "8j", 0.1736, 0.1039, 0]], "relaxed_in": "r²SCAN+rVV10", "starting_structure": "a measured one from the Crystallography Open Database"}, "values": {"host_band_gap_eV": 1.57, "stable_charges": [1, 0, -1], "transition_levels": [{"charges": "+1/0", "above_valence_band_eV": 0.91, "below_conduction_band_eV": 0.66}, {"charges": "0/-1", "above_valence_band_eV": 1.39, "below_conduction_band_eV": 0.19}]}, "ground_state": {"method": "r²SCAN+rVV10", "program": "our DFT code", "energy_above_hull_meV_per_atom": 0, "magnetic_order": "none"}, "notes_on_the_results": {"notes": ["VASP then ran HSE06 on three of the defect's structures and on the perfect cell, with the atoms held. Those are the states that were stable in r²SCAN or might become so, and the hybrid hasn't tested any other charge. The valence-band top is the perfect cell's highest level, moved by r²SCAN's step from its k-point to the true top, and the gap of 1.6 eV is HSE06's by our DFT code.", "As the Fermi level rises through the gap, the defect's charge goes from +1 to 0, then −1. (+1/0) lies 0.91 eV above the valence-band top and 0.66 eV below the conduction-band bottom. (0/−1) lies 1.39 eV above the valence-band top and 0.19 eV below the conduction-band bottom.", "Counting from the valence-band top, the study from r²SCAN+rVV10's energies, in the same gap, has (+1/0) at 0.70 eV; (0/−1) at 1.21 eV.", "At a charge of +1, it has 4 As at 2.58 Å, where Ge had 4 As at 2.46 Å. At a charge of 0, with one unpaired electron and 75% of the atoms' spin on four As and one Sb, it has 4 As at 2.66 Å, where Ge had 4 As at 2.46 Å. At a charge of −1, it has 4 As at 2.74 to 2.78 Å and 2 Ge at 3.31 Å, where Ge had 4 As at 2.46 Å and 2 Ge at 3.26 Å.", "The remaining notes are on the crystal's structure and ground state.", "At its size, the gap in r²SCAN+rVV10 is typically 20 to 40% too narrow, by our tests, and can be under half the real one."], "on_the_method": {"known_error": "Twenty donors' levels were 0.13 eV from measured ones on average, but the eight deeper than 0.1 eV were 0.3 off and the worst 1.2."}}, "run_times": {"this_property": ["Our DFT code, r²SCAN single point, 2 runs (10 atoms): 6 s (32 k-points) and 16 s (128 k-points) on 4 vCPUs (AMD EPYC).", "Our DFT code, r²SCAN single point with band energies, 3 runs (10 atoms, 32 k-points): from 12 s (bands at 17 k-points) to 22 s (bands at 61 k-points) on 4 vCPUs (AMD EPYC), summing to 46 s.", "Our DFT code, HSE06 single point with band energies (10 atoms, 48 k-points, bands at 2 k-points): 22 min on 16 vCPUs (Intel Xeon).", "Our DFT code, r²SCAN single point with band energies (10 atoms, 75 k-points, bands at 4 k-points): 14 s on 4 vCPUs (Intel Xeon).", "Our DFT code, r²SCAN DFPT Γ-point phonons, permittivity and Born charges with their ground state (10 atoms, 75 k-points, further k-points of its own for the field's response): 53 s on 16 vCPUs (Intel Xeon).", "pydefect, finite-size charge corrections, 12 runs: 2 to 3 s each on 4 vCPUs, summing to 25 s.", "Its runs, timed or not, include those on the perfect crystal, and the semilocal search for the defect's structures."]}}